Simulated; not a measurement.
{"formula": "TiSn4O10", "space_group": "P-1", "property": "effective masses", "method": {"name": "r²SCAN without spin–orbit coupling or phonons, as the bare bands' conductivity masses, averaged over each edge's carriers at 300 K", "program": "The DFT code and BoltzTraP2 26.3.1", "known_error": "In our tests against HSE06 with spin–orbit coupling, r²SCAN's mean masses were 8% off for the electrons of 12 semiconductors and 13% off for the holes of nine, which were mostly too light."}, "notes": ["A carrier's mass is the harmonic mean over directions.", "The distance to the next band is the least at one k-point, among the states within 0.1 eV of the edge.", "Coordinates of k are in the reciprocal axes of the conventional cell.", "The remaining notes are on the crystal's structure and ground state.", "The gap in r²SCAN is typically 20 to 30% too narrow, by our tests."], "caution": "Some of these results are doubtful; see the notes after them.", "values": {"electron_mass_mₑ": 2.1, "electron_masses_by_direction_mₑ": {"at 25° from [01−1]": 1.3, "at 31° from [110]": 2.6, "at 26° from [1−10]": 3.1}, "electron_density_of_states_mass_mₑ": 2.2, "effective_density_of_conduction_states_at_300_K_per_cm3": 8.2e+19, "conduction_bottom_at": "zone-boundary point k = (0.5, 0.5, 0)", "distance_to_the_next_conduction_band_eV": 0.2, "hole_mass_mₑ": 1.8, "hole_masses_by_direction_mₑ": {"at 12° from a": 1.5, "at 25° from b": 1.6, "at 9° from [01−1]": 2.3}, "hole_density_of_states_mass_mₑ": 1.6, "effective_density_of_valence_states_at_300_K_per_cm3": 5.3e+19, "valence_top_at": "Γ", "distance_to_the_next_valence_band_eV": 0.05}, "structure": {"cell": {"a": 4.732, "b": 5.679, "c": 13.373, "alpha": 78.88, "beta": 89.95, "gamma": 89.94}, "sites": [["Ti", "2i", 0, 0.3982, 0.8014], ["Sn", "1a", 0, 0, 0], ["Sn", "1e", 0.5, 0.5, 0], ["Sn", "2i", 0, 0.7963, 0.6016], ["Sn", "2i", 0.4977, 0.3003, 0.6025], ["Sn", "2i", 0.4998, 0.1015, 0.1995], ["O", "2i", 0.1895, 0.3236, 0.9343], ["O", "2i", 0.1914, 0.5253, 0.3325], ["O", "2i", 0.1911, 0.7026, 0.7435], ["O", "2i", 0.1907, 0.9063, 0.142], ["O", "2i", 0.1909, 0.1184, 0.5399], ["O", "2i", 0.2937, 0.2161, 0.7413], ["O", "2i", 0.2939, 0.4177, 0.1385], ["O", "2i", 0.3067, 0.6175, 0.5387], ["O", "2i", 0.3121, 0.0229, 0.3395], ["O", "2i", 0.3115, 0.8219, 0.9409]], "relaxed_in": "r²SCAN", "starting_structure": "a calculated one from the Materials Project"}, "ground_state": {"method": "r²SCAN", "program": "dft", "energy_above_hull_meV_per_atom": 21, "magnetic_order": "none"}, "notes_on_the_results": {"notes": ["HSE06 puts the conduction bottom at Γ, so the electrons' masses may differ from these."]}, "run_times": {"this_property": ["r²SCAN single point with band energies, 5 runs (30 atoms, 32 k-points): from 19 s (bands at 85 k-points) to 61 s (bands at 320 k-points) on 16 vCPUs (AMD EPYC), summing to 3.0 min.", "BoltzTraP2, band interpolation and Boltzmann transport (30 atoms, 6 bands, 610 irreducible k-points): 8 s on 4 vCPUs (AMD EPYC).", "Together these used 49 vCPU-minutes."]}}